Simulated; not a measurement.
{"formula": "Mo2BC", "space_group": "Cmcm", "property": "vacancy", "of": {"defect": "Mo vacancy", "site": ["Mo", "4c", 0, 0.3153, 0.25], "charge": 0}, "method": {"name": "r²SCAN supercell, relaxed in a fixed cell", "program": "dft", "known_error": "In 25 pure metals the vacancy's energy was 0.3 eV from the measured one on average and up to 1.1 eV off; no alloy or metallic compound was checked, and of magnetic compounds only two oxides, whose O vacancies were 0.3 and 0.9 eV too high."}, "notes": ["It is in a supercell of 72 atoms that repeats every 9.3 Å.", "In the compound the chemical potential of Mo is at most its element's, and wherever it is lower, the vacancy costs less by as much.", "An element's sites are numbered in the order in which the structure lists them."], "values": {"formation_energy_with_its_atom_put_in_its_element_eV": 2.04, "the_same_with_no_atom_moved_eV": 2.5, "element_as": "bcc Mo (space group Im-3m)", "change_of_net_moment_muB": 0.0}, "structure": {"cell": {"a": 3.098, "b": 17.408, "c": 3.065}, "sites": [["Mo", "4c", 0, 0.0718, 0.25], ["Mo", "4c", 0, 0.3153, 0.25], ["B", "4c", 0, 0.4716, 0.25], ["C", "4c", 0, 0.1914, 0.25]], "relaxed_in": "r²SCAN", "starting_structure": "a calculated one from the Materials Project"}, "ground_state": {"method": "r²SCAN", "program": "dft", "energy_above_hull_meV_per_atom": 63, "magnetic_order": "none"}, "notes_on_the_results": {"notes": ["Of the sites that DFT relaxed, the cheapest is Mo2. The energy with no atom moved is rough, since it adds the gain by relaxing as found on the relaxation's coarser k-points.", "Relaxing moves the nearest atoms: 5 C by 0.01 Å inwards on average.", "The final run's finer k-points raised the vacancy's energy by 0.11 eV, which is included. A learned potential (PET-OMat) gave DFT its first guesses, and found no other low minimum by pushing the atoms around this vacancy. Also relaxed: Mo1, 0.71 eV higher (its largest move is B's 0.16 Å). That comparison is only on the relaxation's coarser k-points."]}, "run_times": {"this_property": ["The learned potential PET-OMat, relaxations of a supercell with a vacancy (71 atoms, 2 defect positions): 48 s on 16 vCPUs (AMD EPYC).", "r²SCAN relaxation in a fixed cell, 3 runs (3×3×3 k-mesh, 6 steps): from 56 s (72 atoms) to 65 s (71 atoms) on 16 vCPUs (Intel Xeon), summing to 3.1 min.", "r²SCAN single point, 8 runs: from 27 s (8 atoms, 2,160 k-points) to 4.6 min (71 atoms, 240 k-points) on 16 vCPUs, summing to 10 min.", "r²SCAN single point (8 atoms, 243 k-points): 9 s on 4 vCPUs (AMD EPYC).", "Together these used 3.8 vCPU-hours.", "Its runs, timed or not, include those on the perfect crystal, but not any shared ones behind its element's energy."]}}